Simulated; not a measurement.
{"formula": "ScZrPtGa", "space_group": "Amm2", "property": "Bader charges", "method": {"name": "r²SCAN, with Bader's analysis of the density", "program": "our DFT code", "known_error": "In our tests on over 100 crystals, our DFT code's and VASP's mean charges of an element differed by 0.01 e in the median, and by about 0.3 e at most, in perchlorates, where our DFT code's match a calculation with all the electrons."}, "notes": ["A Bader charge is not an oxidation state: in a salt it's usually smaller, and in an alloy it also counts how the atoms share the space.", "Our own script averages the atoms' charges, and gives any maximum of the density on a bond between two like atoms of a non-metal or metalloid to those atoms.", "Electrons between the atoms, as in an electride, count as an atom's unless the density has a maximum there.", "The values leave out spin–orbit coupling."], "values": {"mean_charges_e": {"Sc": 1.63, "Zr": 1.5, "Pt": -2.0, "Ga": -1.13}, "mean_basin_volumes_Å3": {"Sc": 11.0, "Zr": 15.6, "Pt": 27.6, "Ga": 22.0}}, "structure": {"cell": {"a": 4.198, "b": 3.51, "c": 10.34}, "sites": [["Sc", "2a", 0, 0, 0], ["Zr", "2b", 0.5, 0, 0.2906], ["Pt", "2b", 0.5, 0, 0.5584], ["Ga", "2a", 0, 0, 0.7245]], "relaxed_in": "r²SCAN", "starting_structure": "a calculated one from the Alexandria database"}, "ground_state": {"method": "r²SCAN", "program": "our DFT code", "energy_above_hull_meV_per_atom": 66, "magnetic_order": "none"}, "run_times": {"this_property": ["Our DFT code, r²SCAN single point with Bader charges (4 atoms, 3,000 k-points): 47 s on 4 vCPUs (AMD EPYC)."]}}